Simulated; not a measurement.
{"material": "amorphous SiO₂/largely crystalline HfO₂ with an oxide layer of Mo", "family": "dipole layers between amorphous silica and largely crystalline hafnia", "design": {"dopant": "Mo", "codopant": null, "share": 50}, "added_cations_1e14_per_cm2": {"Mo": 7.26}, "method": "Learned potentials made this structure. NEP89 quenched the two films, and PET-MAD relaxed them, and then, with every mass set to 25 u, melted the middle of the stack at 5000 K, held it at 3200 K for 4.5 ps, cooled it to 1400 K in 9 ps and then to 100 K, and relaxed it. r²SCAN at 500 eV (PAW, Γ point, dipole correction) then relaxed it for up to 12 steps, towards 0.12 eV/Å. Atoms tagged 0 stayed where the potentials put them, and those tagged 2 moved as one body. The undoped stacks' and crystalline oxides' values were calculated beforehand in the DFT code, with the same PAW files. A threshold shift is the vacuum step of a blank, which is the same stack with a layer of HfO₂, less this stack's.", "check_against_measurements": "This method missed its check: for six elements, differences between mean shifts were 0.32 V off, where 0.25 was allowed and predicting no change gives 0.44. That supports a large change's direction, and not its size. The other quantities are unchecked. No measured shift was compared for Mo.", "limits": "There is no silicon channel, gate metal or fixed charge, and the layer was put at the interface by hand. The potentials have no explicit long-range electrostatics. PET-MAD's energies favour large dipoles more than r²SCAN's do, so it probably exaggerates differences between layers. The slab's free faces can set its gap. The melt's height is fixed by an assumed volume for each oxide, which the added thickness mostly repeats.", "note": "This is one small glass. Its step scatters from glass to glass by 0.6 to 1.2 V, depending on the layer, so only the mean of many is a prediction. A state's shares are as the DFT code divides it among the atoms, and another division would give other shares.", "zero_of_the_shifts": "The blank only adds HfO₂ to HfO₂, which should shift nothing, yet its vacuum step lies 0.26 ± 0.05 V from that of the stack with no layer, for an unknown cause. So the zero of these shifts is unsure by about that much, and those from the blank were mostly more negative than the measured ones. This layer's mean shift is negative from the blank and positive from the stack with no layer, so the calculation doesn't show which way it moves a threshold.", "threshold_shift_of_all_cells_V": {"mean": -0.252, "standard_error": 0.083, "cells": 124, "mean_from_the_stack_with_no_layer": 0.008}, "r2SCAN": {"vacuum_step_hafnia_less_silica_eV": -1.485, "slab_gap_eV": 2.424, "highest_filled_state_shares": {"O": 0.95, "Si": 0.0, "Hf": 0.05, "Mo": 0.0}, "lowest_empty_state_shares": {"O": 0.36, "Si": 0.02, "Hf": 0.02, "Mo": 0.6}, "threshold_shift_V": 0.394, "largest_force_left_eV_per_angstrom": 0.088, "dopants": {"Mo": {"effective_coordination_number": 4.01, "oxygen_bond_angstrom": 1.791, "share_of_its_oxygens_on_Si": 0.06, "share_of_its_oxygens_on_Hf": 0.74}}, "Si_O_Si_bridges": 47, "oxygens_on_one_Si": 2, "O_O_bonds": 0}, "structure_from_the_learned_potentials": {"cell_angstrom": [10.5, 10.5, 31.0], "elements": "O O O Si O O Si Si O O O O O O Si O O Si Si O O O Si O O Si Si Si Si O O O Si Si O O O O O O O O O Si O Si O O O O O O Si Si Si O Si O Si O Si O O Si O Si Si O O O O O O O Hf Hf O O O Hf O O O Hf O Hf Hf O O O O Hf O Hf O O Hf O Hf O Hf O O Hf O Hf O O O O O O Hf O O O O Hf Hf Hf O O O O O Hf O Hf O O O Hf Hf Hf O O Hf O Hf O O O O O Mo O Mo O O O Mo O O Mo O O Mo O O O O O O O O O Mo O O O O O O Mo O Mo", "tags": "01010100010011000111100111110000001010000111001100110011100000001111001121211112211112222111111121111222212212222111221122211112121121122122112111111111111111111111111111111111", "positions_angstrom": [[1.491, 1.993, 8.828], [2.18, 4.277, 10.272], [9.067, 2.102, 5.323], [4.86, 9.094, 11.536], [9.126, 8.83, 7.48], [2.593, 6.14, 12.112], [10.117, 4.784, 8.204], [3.852, 3.66, 6.492], [1.049, 8.034, 7.547], [5.094, 8.147, 10.256], [8.272, 7.332, 5.48], [5.706, 0.946, 8.05], [7.44, 2.169, 9.721], [0.276, 10.151, 9.003], [5.2, 6.271, 7.106], [8.322, 10.027, 5.285], [3.523, 3.583, 8.052], [0.702, 0.958, 9.809], [2.002, 4.683, 11.829], [0.445, 4.52, 12.208], [8.848, 8.979, 11.73], [2.605, 4.09, 5.579], [10.39, 8.672, 8.483], [1.766, 0.54, 10.972], [9.17, 6.334, 11.709], [8.467, 2.146, 10.983], [7.599, 9.954, 11.446], [9.613, 4.822, 11.343], [1.323, 4.971, 5.954], [8.034, 4.657, 5.676], [4.728, 7.453, 6.1], [4.507, 6.543, 8.554], [7.152, 0.854, 8.801], [3.943, 8.838, 6.396], [2.531, 7.776, 10.065], [4.949, 4.838, 6.402], [10.008, 4.746, 9.777], [9.481, 3.463, 7.5], [6.614, 1.457, 5.604], [8.233, 0.871, 7.582], [0.058, 4.29, 5.214], [7.325, 10.09, 9.822], [2.778, 3.8, 12.96], [3.897, 7.872, 9.197], [1.112, 4.947, 7.582], [1.286, 8.006, 5.934], [9.952, 1.722, 10.47], [3.66, 2.284, 10.322], [4.82, 10.1, 5.969], [6.773, 6.34, 7.367], [8.548, 3.637, 11.628], [10.053, 7.742, 9.739], [9.26, 3.594, 5.883], [5.319, 1.043, 6.459], [2.675, 3.062, 9.301], [3.561, 8.537, 12.379], [3.292, 1.022, 11.238], [9.29, 6.03, 7.565], [9.034, 8.709, 5.856], [0.013, 8.662, 5.206], [8.076, 6.075, 6.483], [2.578, 8.879, 5.546], [1.52, 6.485, 5.457], [8.101, 0.973, 5.959], [6.296, 9.349, 12.228], [2.349, 7.67, 11.684], [9.839, 7.779, 11.345], [0.805, 8.033, 12.03], [3.565, 8.89, 7.975], [4.25, 2.17, 6.063], [0.198, 5.156, 17.442], [7.968, 0.951, 11.973], [6.899, 5.293, 25.087], [4.657, 3.782, 20.524], [4.187, 5.53, 25.187], [4.364, 8.124, 21.634], [1.169, 7.631, 18.651], [1.044, 10.35, 21.647], [5.415, 4.54, 15.692], [4.303, 1.627, 25.227], [8.211, 0.178, 25.229], [7.854, 4.946, 18.39], [2.975, 9.029, 17.422], [7.974, 1.026, 17.725], [4.76, 10.365, 15.883], [6.968, 7.22, 24.401], [1.405, 3.486, 23.618], [5.265, 7.243, 25.62], [10.484, 3.41, 25.206], [0.902, 10.161, 19.106], [7.55, 6.585, 20.56], [3.902, 3.727, 16.761], [6.151, 8.828, 20.884], [0.885, 9.374, 17.159], [8.236, 1.274, 22.862], [7.602, 10.111, 16.303], [9.561, 9.0, 25.022], [0.654, 7.261, 21.929], [1.122, 8.675, 20.553], [9.379, 2.16, 14.834], [7.736, 1.781, 20.968], [8.027, 7.978, 25.794], [8.314, 6.103, 23.256], [9.177, 5.03, 24.781], [5.694, 1.876, 23.794], [1.006, 1.35, 20.104], [2.717, 2.036, 24.145], [4.897, 5.317, 23.372], [9.595, 2.259, 20.189], [2.333, 4.942, 24.624], [2.982, 10.419, 25.386], [8.486, 8.933, 23.312], [6.389, 3.798, 23.639], [4.159, 2.306, 15.185], [3.363, 9.327, 23.034], [4.988, 6.266, 20.686], [10.26, 6.69, 25.267], [4.176, 8.856, 24.856], [6.429, 4.904, 19.983], [0.436, 2.015, 16.418], [4.634, 3.577, 25.701], [5.495, 10.437, 25.347], [8.022, 3.217, 24.685], [6.499, 6.907, 16.501], [3.052, 5.576, 17.139], [9.373, 6.4, 21.546], [3.09, 8.671, 20.354], [9.388, 1.722, 24.564], [4.408, 10.47, 10.839], [0.209, 0.272, 25.174], [3.033, 6.579, 22.217], [4.765, 1.716, 19.893], [6.831, 0.037, 23.721], [9.75, 3.887, 18.795], [8.004, 0.006, 19.632], [2.88, 7.27, 25.082], [1.69, 0.14, 23.653], [9.901, 0.437, 17.274], [1.296, 6.747, 23.875], [5.801, 8.691, 23.454], [0.371, 1.814, 23.088], [0.037, 5.065, 23.18], [0.838, 8.716, 23.99], [6.808, 2.428, 19.249], [3.371, 5.15, 21.026], [0.91, 2.661, 18.406], [6.676, 5.28, 16.803], [9.446, 8.223, 20.377], [9.051, 2.722, 17.279], [2.896, 1.57, 20.489], [3.845, 0.086, 17.259], [3.437, 1.28, 12.83], [2.043, 3.406, 15.799], [7.639, 8.611, 19.926], [1.971, 0.652, 16.734], [6.766, 2.057, 16.355], [7.771, 2.878, 15.094], [8.307, 7.808, 14.56], [2.418, 5.459, 19.655], [9.563, 8.165, 17.185], [5.003, 0.032, 18.682], [10.447, 9.585, 15.188], [7.118, 3.756, 21.694], [3.966, 2.128, 17.917], [7.141, 8.236, 18.39], [1.32, 7.394, 16.019], [8.866, 8.911, 15.712], [5.934, 0.948, 21.366], [1.265, 1.5, 14.384], [6.869, 2.828, 13.682], [8.016, 4.671, 15.602], [9.924, 4.982, 20.394], [2.34, 3.947, 21.882], [2.74, 2.394, 14.148], [5.377, 4.753, 18.158], [1.493, 6.367, 17.396]]}, "structure_after_r2SCAN": {"cell_angstrom": [10.5, 10.5, 31.0], "elements": "O O O Si O O Si Si O O O O O O Si O O Si Si O O O Si O O Si Si Si Si O O O Si Si O O O O O O O O O Si O Si O O O O O O Si Si Si O Si O Si O Si O O Si O Si Si O O O O O O O Hf Hf O O O Hf O O O Hf O Hf Hf O O O O Hf O Hf O O Hf O Hf O Hf O O Hf O Hf O O O O O O Hf O O O O Hf Hf Hf O O O O O Hf O Hf O O O Hf Hf Hf O O Hf O Hf O O O O O Mo O Mo O O O Mo O O Mo O O Mo O O O O O O O O O Mo O O O O O O Mo O Mo", "tags": "01010100010011000111100111110000001010000111001100110011100000001111001121211112211112222111111121111222212212222111221122211112121121122122112111111111111111111111111111111111", "positions_angstrom": [[1.491, 1.993, 8.828], [2.192, 4.183, 10.371], [9.067, 2.102, 5.323], [4.871, 9.059, 11.549], [9.126, 8.83, 7.48], [2.592, 6.088, 12.142], [10.117, 4.784, 8.204], [3.852, 3.66, 6.492], [1.049, 8.034, 7.547], [5.101, 8.149, 10.244], [8.272, 7.332, 5.48], [5.706, 0.946, 8.05], [7.435, 2.172, 9.711], [0.3, 10.139, 9.031], [5.2, 6.271, 7.106], [8.322, 10.027, 5.285], [3.523, 3.583, 8.052], [0.71, 0.964, 9.824], [1.976, 4.626, 11.92], [0.402, 4.524, 12.229], [8.871, 8.998, 11.736], [2.605, 4.09, 5.579], [10.39, 8.672, 8.483], [1.781, 0.595, 11.006], [9.154, 6.345, 11.701], [8.458, 2.151, 10.975], [7.604, 9.955, 11.448], [9.595, 4.831, 11.335], [1.323, 4.971, 5.954], [8.034, 4.657, 5.676], [4.728, 7.453, 6.1], [4.507, 6.543, 8.554], [7.152, 0.854, 8.801], [3.943, 8.838, 6.396], [2.545, 7.738, 10.079], [4.949, 4.838, 6.402], [10.026, 4.753, 9.779], [9.481, 3.463, 7.5], [6.614, 1.457, 5.604], [8.233, 0.871, 7.582], [0.058, 4.29, 5.214], [7.331, 10.091, 9.824], [2.648, 3.76, 13.131], [3.898, 7.868, 9.196], [1.112, 4.947, 7.582], [1.286, 8.006, 5.934], [9.946, 1.711, 10.48], [3.721, 2.241, 10.274], [4.82, 10.1, 5.969], [6.773, 6.34, 7.367], [8.522, 3.648, 11.595], [10.05, 7.743, 9.738], [9.26, 3.594, 5.883], [5.319, 1.043, 6.459], [2.693, 3.042, 9.312], [3.581, 8.478, 12.388], [3.326, 1.033, 11.249], [9.29, 6.03, 7.565], [9.034, 8.709, 5.856], [0.013, 8.662, 5.206], [8.076, 6.075, 6.483], [2.578, 8.879, 5.546], [1.52, 6.485, 5.457], [8.101, 0.973, 5.959], [6.313, 9.321, 12.228], [2.361, 7.616, 11.697], [9.844, 7.779, 11.342], [0.815, 7.998, 12.029], [3.565, 8.89, 7.975], [4.25, 2.17, 6.063], [0.411, 4.997, 17.739], [7.942, 0.963, 11.97], [7.073, 5.093, 25.402], [4.837, 3.627, 20.797], [4.361, 5.33, 25.502], [4.548, 7.946, 21.936], [1.388, 7.476, 18.948], [1.258, 10.18, 21.944], [5.661, 4.449, 15.972], [4.477, 1.428, 25.541], [8.385, -0.021, 25.544], [8.037, 4.829, 18.722], [3.174, 8.868, 17.634], [8.192, 0.925, 18.015], [4.901, 10.316, 16.085], [7.142, 7.021, 24.715], [1.578, 3.286, 23.932], [5.439, 7.043, 25.934], [10.658, 3.21, 25.521], [1.045, 9.981, 19.412], [7.727, 6.446, 20.89], [4.11, 3.613, 16.961], [6.323, 8.693, 21.191], [1.072, 9.238, 17.459], [8.393, 1.078, 23.154], [7.78, 9.984, 16.645], [9.735, 8.801, 25.337], [0.842, 7.086, 22.239], [1.308, 8.496, 20.859], [9.783, 2.208, 15.122], [7.896, 1.634, 21.268], [8.201, 7.779, 26.108], [8.488, 5.903, 23.57], [9.351, 4.83, 25.095], [5.868, 1.677, 24.108], [1.166, 1.173, 20.4], [2.891, 1.837, 24.459], [5.071, 5.117, 23.687], [9.76, 2.11, 20.47], [2.506, 4.743, 24.938], [3.155, 10.219, 25.701], [8.66, 8.734, 23.626], [6.563, 3.599, 23.953], [4.364, 2.333, 15.247], [3.54, 9.14, 23.351], [5.153, 6.104, 20.986], [10.434, 6.49, 25.581], [4.35, 8.657, 25.171], [6.604, 4.774, 20.284], [0.712, 1.94, 16.738], [4.808, 3.378, 26.016], [5.669, 10.238, 25.661], [8.196, 3.017, 25.0], [6.679, 6.812, 16.833], [3.266, 5.439, 17.437], [9.541, 6.253, 21.869], [3.281, 8.515, 20.666], [9.562, 1.522, 24.878], [4.406, 10.439, 10.877], [0.383, 0.073, 25.488], [3.219, 6.388, 22.532], [4.949, 1.59, 20.102], [7.005, -0.163, 24.035], [9.95, 3.766, 19.114], [8.198, -0.148, 19.941], [3.054, 7.071, 25.397], [1.864, -0.059, 23.968], [10.1, 0.327, 17.551], [1.47, 6.548, 24.19], [5.975, 8.492, 23.768], [0.534, 1.618, 23.403], [0.217, 4.87, 23.5], [1.012, 8.517, 24.304], [7.016, 2.268, 19.501], [3.542, 4.961, 21.338], [1.111, 2.534, 18.734], [6.883, 5.184, 17.114], [9.631, 8.08, 20.705], [9.276, 2.628, 17.561], [3.076, 1.408, 20.663], [4.033, -0.065, 17.505], [3.527, 1.336, 12.833], [2.238, 3.296, 16.052], [7.826, 8.48, 20.247], [2.168, 0.526, 17.107], [7.081, 1.955, 16.548], [8.153, 2.876, 15.422], [8.476, 7.754, 14.843], [2.581, 5.275, 19.973], [9.758, 8.043, 17.475], [5.225, -0.095, 18.892], [10.646, 9.473, 15.484], [7.279, 3.583, 21.997], [4.199, 2.01, 18.096], [7.362, 8.086, 18.709], [1.498, 7.23, 16.302], [9.058, 8.821, 16.016], [6.077, 0.836, 21.597], [1.589, 1.277, 14.697], [7.333, 2.916, 13.961], [8.303, 4.661, 15.975], [10.115, 4.85, 20.714], [2.528, 3.743, 22.192], [2.901, 2.316, 14.276], [5.574, 4.612, 18.447], [1.697, 6.22, 17.682]]}, "run_times": ["melt and quench of 2 cells with the learned potential PET-MAD, 64 runs (176 atoms): 2,245 to 7,920 s each on 4 vCPUs (AMD EPYC, Intel Xeon).", "r²SCAN relaxation, 128 runs (176 atoms): 134 to 1,519 s each on 16 vCPUs (AMD EPYC, Intel Xeon).", "HSE06 single point, 4 runs (176 atoms): 613 to 1,022 s each on 16 vCPUs (AMD EPYC, Intel Xeon)."]}